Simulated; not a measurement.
{"formula": "Na2CeCl6", "space_group": "R-3", "property": "Bader charges", "method": {"name": "r²SCAN+rVV10, with Bader's analysis of the density", "program": "our DFT code", "known_error": "In our tests on over 100 crystals, our DFT code's and VASP's mean charges of an element differed by 0.01 e in the median, and by about 0.3 e at most, in perchlorates, where our DFT code's match a calculation with all the electrons."}, "notes": ["A Bader charge is not an oxidation state: in a salt it's usually smaller, and in an alloy it also counts how the atoms share the space.", "Our own script averages the atoms' charges, and gives any maximum of the density on a bond between two like atoms of a non-metal or metalloid to those atoms.", "The remaining notes are on the crystal's structure and ground state.", "The gap of a halide in r²SCAN+rVV10 is typically 25 to 35% too narrow, by our tests."], "values": {"mean_charges_e": {"Na": 0.88, "Ce": 2.21, "Cl": -0.66}, "mean_basin_volumes_Å3": {"Na": 9.2, "Ce": 17.6, "Cl": 34.4}}, "structure": {"cell": {"a": 6.984, "c": 17.393}, "sites": [["Na", "6c", 0, 0, 0.3304], ["Ce", "3a", 0, 0, 0], ["Cl", "18f", 0.0059, 0.3188, 0.0826]], "relaxed_in": "r²SCAN+rVV10", "starting_structure": "a calculated one, made by putting other elements into a structure from the Materials Project or the Crystallography Open Database and relaxing it with the learned potential PET-OMat"}, "ground_state": {"method": "r²SCAN+rVV10", "program": "our DFT code", "energy_above_hull_meV_per_atom": 13, "magnetic_order": "none"}, "notes_on_the_results": {"notes": ["The remaining notes are on the crystal's structure and ground state.", "Another structure of this formula, one from Alexandria in space group P4_2/mnm, lies 7 meV per atom below the crystal."]}, "run_times": {"this_property": ["Our DFT code, r²SCAN+rVV10 single point with Bader charges (9 atoms, 162 k-points): 34 s on 4 vCPUs (Intel Xeon)."]}}